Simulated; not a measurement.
{"property": "hyperfine couplings of a paramagnetic defect, as ESR and ENDOR would see them", "host": "wurtzite AlN", "formula": "AlN", "defect": "B on a site of Al next to Y on a site of Al", "symbol": "B_Al–Y_Al", "charge": -1, "spin_S": "1/2", "method": "Every coupling is calculated by DFT, and not measured, in the plane-wave PAW program VASP 6.6.1 (a patched build), with the tensors as in Szász, Hornos, Marsman and Gali (Phys. Rev. B 88, 075202). Each is under its method's name: the screened hybrid HSE06; DD-PBE0, an unscreened hybrid with a share of 1/ε∞ = 0.236 of exact exchange (with ε∞ from r²SCAN in our DFT code); the meta-GGA r²SCAN; or the GGA PBEsol. With less exact exchange a trapped carrier tends to spread further. The cell has 160 sites, on r²SCAN's lattice from our DFT code, with the Γ point alone, a cutoff of 400 eV and the PAW files Al_GW, B, N and Y_sv. The starting structure and the spin came from an earlier search over sites, shapes and spins, in r²SCAN and HSE06 in our DFT code. HSE06 relaxed it at that spin, aiming at forces under 0.05 eV/Å. Each method was then made self-consistent at that one structure and spin, from HSE06's orbitals. To show the one k-point's error, which is probably smaller in the hybrids, PBEsol was also run on a 2×2×2 Monkhorst–Pack mesh. The contact term includes VASP's perturbative term for the core's polarisation at B and N, which VASP finds with a GGA's potential in every method. It leaves out the frozen core's polarisation at Al and Y. The calculation is scalar-relativistic, with no spin–orbit coupling, and so has no g shift and no orbital term. It has no vibrations either. Nuclear spins, moments and abundances are from EasySpin's table, after Stone (IAEA INDC(NDS)-0658 and 0650).", "lab_check": "For nuclei other than transition-metal guests' own, the method passed its check against 73 measured couplings of 45 centres: HSE06's median error in a coupling's size was 7%, with 65 within 30%. DD-PBE0's was 7%, r²SCAN's 10% and PBEsol's 19%. HSE06's median error in 16 measured quadrupole couplings' sizes was 8%, and 58 of 71 centres had the point group of their source's model. Signs weren't checked, and many of the measured values were read from abstracts or from others' tables. Another 8 measured centres have no finished calculation.", "known_error": "In tests in HSE06 on a few centres, the largest coupling of the atom with the most spin changed by up to 7% in a cell twice as large (5 centres, in SiC, AlN, Si₃N₄ and HfO₂), by up to 3% with a higher cutoff and finer grids (9 centres), and by under 1% when relaxed further (10). In the first two of those tests, weaker couplings changed by up to 11% and 6%. All of those were at the Γ point. For five more centres in smaller cells of InGaZnO₄, In₂O₃ and ZnO, three of them at a mean-value point, the higher cutoff and finer grids changed none by over 4%. In narrower gaps the spin reaches further, and the errors are larger: for Se⁺ in Si, in PBEsol, 512 sites on a mesh changed the nearest Si's coupling by about 20%, and a weaker one by over a factor of two. Each PAW file was tested on a few small radicals or free ions, against all-electron X2C in PySCF in the same functional, with the coupling's operator by our own code. Each isotope below has VASP's error in a for the worst test with s-like spin, and for the worst with pure p or d spin, whose a comes from polarisation alone, where there was such a test. Those errors are percentages of the all-electron HSE06 value, and a positive one lies on the side away from zero. With p or d spin, much of r²SCAN's and PBEsol's difference from HSE06 in a is this error in the core's treatment, so b and the atoms' spins compare the functionals more fairly. The field gradients weren't tested in that way. Quadrupole couplings of B, Zn, Ga, Ge and In may be somewhat off. Searching 61 defects again, with three times the random moves, found a lower state at 7 of their 183 stable charges (4%).", "definitions": "Couplings are for H = S·A·I, with the state's whole spin S, and include the sign of the isotope's magnetic moment. The isotropic part a is the contact term. The axial part b is half of the dipolar principal value of largest size, so an axial tensor has a + 2b along its axis and a − b across it. At g = 2, 28.0 MHz splits a line by 1 mT. Vzz is the electric field gradient's principal value of largest size, and η is |Vxx − Vyy|/|Vzz|. In the methods other than HSE06, b and Vzz are from the principal values whose axes lie nearest to HSE06's. An atom's spin is the net spin, in electrons, of all the space that is nearer to it than to any other atom, so a vacancy's is shared among its neighbours. The parts by angular momentum are those within its PAW sphere, which misses much of a diffuse orbital and can take in some of a neighbour's. Places are in Å from the defect's middle. They and the axes are in the Cartesian frame of the primitive cell below. A small v is a vacancy.", "notes": ["The quadrupole coupling of Al may be somewhat too small, through its PAW file."], "structure_in_HSE06": {"in_words": "One Y lies 0.39 Å from a 4-fold site of Al, with 5 N at 2.16 to 2.62 Å. One B lies 0.86 Å from a 4-fold site of Al, with 3 N at 1.52 to 1.59 Å and 2 Al at 2.38 to 2.39 Å. Those two atoms are 3.17 Å apart.", "atoms_as_element_x_y_z_spin": ["Y -1.09 0.64 0.96 0.02", "B 1.09 -0.64 -0.96 0.43", "N 0.74 -0.44 0.51 0.05", "N 1.84 0.55 -1.70 0.04", "N 0.45 -1.88 -1.70 0.04", "N -2.98 -0.36 0.65 0.00", "N -1.19 2.78 0.65 0.00", "N -1.17 0.67 3.29 0.00", "Al 3.44 -0.31 -1.13 0.08", "Al 2.00 -2.85 -1.13 0.08", "N -1.40 0.81 -1.64 0.00"]}, "spin_on_all_atoms_by_element": {"HSE06": {"Al": 0.27, "B": 0.43, "N": 0.27, "Y": 0.02}, "DD-PBE0": {"Al": 0.28, "B": 0.43, "N": 0.27, "Y": 0.02}, "r²SCAN": {"Al": 0.27, "B": 0.43, "N": 0.28, "Y": 0.03}, "PBEsol": {"Al": 0.3, "B": 0.37, "N": 0.3, "Y": 0.03}, "PBEsol on the mesh": {"Al": 0.29, "B": 0.39, "N": 0.29, "Y": 0.03}}, "isotopes": {"¹¹B": {"I": "3/2", "γ/2π_MHz/T": 13.663, "Q_barn": 0.04059, "natural_abundance_percent": 80.1, "tests_on_radicals": {"with s-like spin": {"all_electron_a_in_HSE06_MHz": 375, "VASP's_error_percent": {"HSE06": 1, "r²SCAN": 2, "PBEsol": 4}}, "with pure p spin": {"all_electron_a_in_HSE06_MHz": -22.0, "VASP's_error_percent": {"HSE06": 99, "r²SCAN": -81, "PBEsol": 5}}, "VASP's_error_in_b_in_HSE06_percent": 2}}, "⁸⁹Y": {"I": "1/2", "γ/2π_MHz/T": -2.095, "natural_abundance_percent": 100.0, "tests_on_radicals": {"with pure d spin": "none", "with s-like spin": {"all_electron_a_in_HSE06_MHz": -782, "VASP's_error_percent": {"HSE06": 3, "r²SCAN": 4, "PBEsol": 3}}, "VASP's_error_in_b_in_HSE06_percent": 8}}, "²⁷Al": {"I": "5/2", "γ/2π_MHz/T": 11.103, "Q_barn": 0.1466, "natural_abundance_percent": 100.0, "tests_on_radicals": {"with s-like spin": {"all_electron_a_in_HSE06_MHz": 640, "VASP's_error_percent": {"HSE06": -1, "r²SCAN": -5, "PBEsol": 0}}, "with pure p spin": {"all_electron_a_in_HSE06_MHz": -118, "VASP's_error_percent": {"HSE06": 4, "r²SCAN": 11, "PBEsol": -4}}, "VASP's_error_in_b_in_HSE06_percent": 0}}, "¹⁴N": {"I": "1", "γ/2π_MHz/T": 3.078, "Q_barn": 0.02044, "natural_abundance_percent": 99.632, "tests_on_radicals": {"with s-like spin": {"all_electron_a_in_HSE06_MHz": 127, "VASP's_error_percent": {"HSE06": 2, "r²SCAN": 13, "PBEsol": 5}}, "with pure p spin": {"all_electron_a_in_HSE06_MHz": 26.2, "VASP's_error_percent": {"HSE06": 6, "r²SCAN": 67, "PBEsol": 22}}, "VASP's_error_in_b_in_HSE06_percent": 3}}}, "about_the_shells": "No symmetry was imposed on the runs. The approximate point group has those of the crystal's operations that keep the nearby atoms within 0.07 Å (0.2 Å in a flexible network, if its bonds match), and the main spins and their couplings within 15%, in HSE06 or on a mesh if one was run. Spins and tensors are averaged over it, since the supercell and its k-point often have less symmetry than the defect. Where they split like nuclei by more than that, the group found is too low. A shell is the nuclei of one element that lie about as far from the defect's middle and whose principal values match within about 5% of the largest, by symmetry or by chance. Its values are their mean, and its place, neighbours and axis are those of one of them. Only the defect's own atoms, those with the most spin and the most strongly coupled are given, and none that lies nearly as close to the defect's image in the next cell. The values are for one frozen structure, whose spin can be gathered on fewer atoms than ESR finds. A real centre that hops or tunnels between like distortions shows their average, and one on another of the host's sites may differ.", "approximate_point_group": "Cs", "shells": [{"nucleus": "¹¹B", "count": 1, "role": "the defect's own and the one with the most spin in HSE06", "place_Å": "1.09 -0.64 -0.96", "neighbours": "3 N at 1.52 to 1.59 Å and 2 Al at 2.38 to 2.39 Å", "spin_on_each_atom": {"HSE06": 0.43, "DD-PBE0": 0.43, "r²SCAN": 0.433, "PBEsol": 0.372, "PBEsol on the mesh": 0.386}, "spin_in_its_sphere_in_HSE06": {"s": 0.026, "p": 0.219}, "isotropic_a_MHz": {"HSE06": 82.5, "DD-PBE0": 81.7, "r²SCAN": 113, "PBEsol": 66.6, "PBEsol on the mesh": 67.7}, "core's_part_of_a_in_HSE06_MHz": -41.5, "axial_b_MHz": {"HSE06": 30.9, "DD-PBE0": 30.9, "r²SCAN": 31.9, "PBEsol": 26.9, "PBEsol on the mesh": 27.9}, "principal_values_in_HSE06_MHz": [144, 51.8, 51.4], "axis_of_b_in_HSE06": "0.86 -0.49 0.16", "quadrupole_coupling_eQVzz/h_MHz": {"HSE06": -0.39, "DD-PBE0": -0.39, "r²SCAN": -0.34, "PBEsol": -0.44, "PBEsol on the mesh": -0.38}, "η_in_HSE06": 0.56}, {"nucleus": "⁸⁹Y", "count": 1, "role": "the defect's own", "place_Å": "-1.09 0.64 0.96", "from_the_nearest_atom_with_the_most_spin_Å": 3.17, "neighbours": "5 N at 2.16 to 2.62 Å", "spin_on_each_atom": {"HSE06": 0.024, "DD-PBE0": 0.024, "r²SCAN": 0.026, "PBEsol": 0.029, "PBEsol on the mesh": 0.03}, "spin_in_its_sphere_in_HSE06": {"s": 0.004, "p": 0.005, "d": 0.027, "f": 0.001}, "isotropic_a_MHz": {"HSE06": -17.5, "DD-PBE0": -17.6, "r²SCAN": -17.5, "PBEsol": -20.2, "PBEsol on the mesh": -18.4}, "axial_b_MHz": {"HSE06": -0.68, "DD-PBE0": -0.69, "r²SCAN": -0.67, "PBEsol": -0.7, "PBEsol on the mesh": -0.78}, "principal_values_in_HSE06_MHz": [-18.9, -17.0, -16.6], "axis_of_b_in_HSE06": "0.83 -0.48 0.28"}, {"nucleus": "²⁷Al", "count": 2, "place_Å": "1.85 2.40 -1.16", "from_the_nearest_atom_with_the_most_spin_Å": 3.13, "neighbours": "4 N at 1.89 to 1.92 Å", "spin_on_each_atom": {"HSE06": 0.017, "DD-PBE0": 0.017, "r²SCAN": 0.017, "PBEsol": 0.018, "PBEsol on the mesh": 0.017}, "spin_in_its_sphere_in_HSE06": {"s": 0.004, "p": 0.004, "d": 0.002}, "isotropic_a_MHz": {"r²SCAN": 38.4, "PBEsol": 42.3, "PBEsol on the mesh": 32.7}, "axial_b_MHz": {"HSE06": 1.95, "DD-PBE0": 1.95, "r²SCAN": 2.02, "PBEsol": 1.81, "PBEsol on the mesh": 1.84}, "principal_values_in_HSE06_MHz": [40.1, 34.5, 34.0], "axis_of_b_in_HSE06": "0.27 0.66 0.70", "quadrupole_coupling_eQVzz/h_MHz": {"HSE06": -2.41, "DD-PBE0": -2.41, "r²SCAN": -2.34, "PBEsol": -2.4, "PBEsol on the mesh": -2.35}, "η_in_HSE06": 0.86}, {"nucleus": "¹⁴N", "count": 1, "place_Å": "3.57 -2.07 -1.80", "from_the_nearest_atom_with_the_most_spin_Å": 2.98, "neighbours": "4 Al at 1.85 to 1.89 Å", "spin_on_each_atom": {"HSE06": 0.047, "DD-PBE0": 0.047, "r²SCAN": 0.049, "PBEsol": 0.045, "PBEsol on the mesh": 0.047}, "spin_in_its_sphere_in_HSE06": {"s": 0.007, "p": 0.022}, "isotropic_a_MHz": {"HSE06": 20.1, "DD-PBE0": 20.1, "r²SCAN": 22.2, "PBEsol": 20.6, "PBEsol on the mesh": 16.3}, "core's_part_of_a_in_HSE06_MHz": -1.36, "axial_b_MHz": {"HSE06": 1.87, "DD-PBE0": 1.88, "r²SCAN": 1.99, "PBEsol": 1.68, "PBEsol on the mesh": 1.86}, "principal_values_in_HSE06_MHz": [23.8, 18.3, 18.2], "axis_of_b_in_HSE06": "0.72 -0.41 -0.56", "quadrupole_coupling_eQVzz/h_MHz": {"HSE06": -0.28, "DD-PBE0": -0.28, "r²SCAN": -0.27, "PBEsol": -0.21, "PBEsol on the mesh": -0.23}, "η_in_HSE06": 0.74}, {"nucleus": "¹⁴N", "count": 2, "place_Å": "0.45 -1.88 -1.70", "from_the_nearest_atom_with_the_most_spin_Å": 1.59, "neighbours": "1 B at 1.59 Å and 3 Al at 1.91 to 1.92 Å", "spin_on_each_atom": {"HSE06": 0.045, "DD-PBE0": 0.045, "r²SCAN": 0.043, "PBEsol": 0.044, "PBEsol on the mesh": 0.045}, "spin_in_its_sphere_in_HSE06": {"s": 0.004, "p": 0.013}, "isotropic_a_MHz": {"HSE06": 14.0, "DD-PBE0": 13.9, "r²SCAN": 17.2, "PBEsol": 14.0, "PBEsol on the mesh": 11.6}, "core's_part_of_a_in_HSE06_MHz": -0.86, "axial_b_MHz": {"HSE06": 1.91, "DD-PBE0": 1.91, "r²SCAN": 1.94, "PBEsol": 1.7, "PBEsol on the mesh": 1.8}, "principal_values_in_HSE06_MHz": [17.8, 12.2, 12.0], "axis_of_b_in_HSE06": "0.92 -0.09 0.38", "quadrupole_coupling_eQVzz/h_MHz": {"HSE06": 1.44, "DD-PBE0": 1.44, "r²SCAN": 1.46, "PBEsol": 1.4, "PBEsol on the mesh": 1.37}, "η_in_HSE06": 0.11}, {"nucleus": "²⁷Al", "count": 2, "place_Å": "2.00 -2.85 -1.13", "from_the_nearest_atom_with_the_most_spin_Å": 2.39, "neighbours": "4 N at 1.88 to 1.92 Å and 1 B at 2.39 Å", "spin_on_each_atom": {"HSE06": 0.077, "DD-PBE0": 0.077, "r²SCAN": 0.073, "PBEsol": 0.071, "PBEsol on the mesh": 0.074}, "spin_in_its_sphere_in_HSE06": {"s": -0.001, "p": 0.014, "d": 0.017}, "isotropic_a_MHz": {"HSE06": -9.15, "DD-PBE0": -8.42, "r²SCAN": -9.41, "PBEsol": 1.28, "PBEsol on the mesh": 1.44}, "axial_b_MHz": {"HSE06": 7.66, "DD-PBE0": 7.68, "r²SCAN": 7.42, "PBEsol": 7.1, "PBEsol on the mesh": 7.4}, "principal_values_in_HSE06_MHz": [-16.9, -16.7, 6.18], "axis_of_b_in_HSE06": "0.13 0.91 0.40", "quadrupole_coupling_eQVzz/h_MHz": {"HSE06": 1.93, "DD-PBE0": 1.94, "r²SCAN": 1.89, "PBEsol": 1.94, "PBEsol on the mesh": 1.94}, "η_in_HSE06": 0.94}, {"nucleus": "²⁷Al", "count": 1, "caution": "Some of these results are doubtful; see the notes after them.", "place_Å": "5.07 -2.94 -1.16", "from_the_nearest_atom_with_the_most_spin_Å": 4.6, "neighbours": "4 N at 1.85 to 1.90 Å", "spin_on_each_atom": {"HSE06": 0.007, "DD-PBE0": 0.007, "r²SCAN": 0.007, "PBEsol": 0.008, "PBEsol on the mesh": 0.007}, "spin_in_its_sphere_in_HSE06": {"s": 0.001, "p": 0.002, "d": 0.001}, "isotropic_a_MHz": {"HSE06": 12.2, "DD-PBE0": 12.3, "r²SCAN": 13.2, "PBEsol": 15.9, "PBEsol on the mesh": 8.58}, "axial_b_MHz": {"HSE06": 0.84, "DD-PBE0": 0.84, "r²SCAN": 0.89, "PBEsol": 0.82, "PBEsol on the mesh": 0.79}, "principal_values_in_HSE06_MHz": [13.9, 11.6, 11.1], "axis_of_b_in_HSE06": "0.47 -0.27 0.84", "quadrupole_coupling_eQVzz/h_MHz": {"HSE06": 2.45, "DD-PBE0": 2.45, "r²SCAN": 2.4, "PBEsol": 2.33, "PBEsol on the mesh": 2.34}, "η_in_HSE06": 0.53, "notes_on_the_results": {"caution": ["Between the one k-point and the mesh, PBEsol differs by over a third in this shell's largest hyperfine coupling, so every method is rough there."]}}, {"nucleus": "¹⁴N", "count": 1, "place_Å": "0.74 -0.44 0.51", "from_the_nearest_atom_with_the_most_spin_Å": 1.52, "neighbours": "1 B at 1.52 Å, 2 Al at 1.86 Å and 1 Y at 2.17 Å", "spin_on_each_atom": {"HSE06": 0.048, "DD-PBE0": 0.048, "r²SCAN": 0.045, "PBEsol": 0.049, "PBEsol on the mesh": 0.052}, "spin_in_its_sphere_in_HSE06": {"s": 0.001, "p": 0.019}, "isotropic_a_MHz": {"HSE06": 2.92, "DD-PBE0": 2.82, "r²SCAN": 5.45, "PBEsol": 2.31, "PBEsol on the mesh": 1.55}, "core's_part_of_a_in_HSE06_MHz": -1.64, "axial_b_MHz": {"HSE06": 2.41, "DD-PBE0": 2.41, "r²SCAN": 2.43, "PBEsol": 2.21, "PBEsol on the mesh": 2.39}, "principal_values_in_HSE06_MHz": [7.74, 0.6, 0.43], "axis_of_b_in_HSE06": "0.85 -0.49 -0.20", "quadrupole_coupling_eQVzz/h_MHz": {"HSE06": 1.47, "DD-PBE0": 1.47, "r²SCAN": 1.51, "PBEsol": 1.34, "PBEsol on the mesh": 1.36}, "η_in_HSE06": 0.97}], "agreement_between_methods": {"about": "Each is against HSE06. The overlap is 1 − Σ|s − s′|/Σ(|s| + |s′|) over all atoms, and is 1 where their spins are the same. The counts and the mean are over the shells above that have a principal value of 5 MHz or more in HSE06, and the mean is of the changes' sizes, in the principal value whose axis lies nearest to that of HSE06's largest. DD-PBE0 has nearly HSE06's share of exact exchange in this host, so their agreement is little test.", "DD-PBE0": {"overlap_of_the_atoms'_spins": 1.0, "shells_with_the_same_sign_of_a": "8 of 8", "same_strongest_shell": true, "mean_change_in_the_largest_principal_value_percent": 1}, "r²SCAN": {"overlap_of_the_atoms'_spins": 0.98, "shells_with_the_same_sign_of_a": "8 of 8", "same_strongest_shell": true, "mean_change_in_the_largest_principal_value_percent": 12}, "PBEsol": {"overlap_of_the_atoms'_spins": 0.93, "shells_with_the_same_sign_of_a": "7 of 8", "same_strongest_shell": true, "mean_change_in_the_largest_principal_value_percent": 19}}, "host_crystal": {"space_group": "P6_3mc", "primitive_cell_Å": ["3.1071 0.0000 0.0000", "-1.5536 2.6908 0.0000", "0.0000 0.0000 4.9789"], "supercell_matrix": [[-4, 0, 0], [1, -2, 2], [2, 5, 0]], "nearest_image_Å": 12.4}, "run_times": ["a rough start in PBEsol or PBEsol+U, an HSE06 relaxation, and the couplings in HSE06 and then in the three other methods, and in PBEsol on a mesh, in VASP (160 atoms): 2,244 s on 16 vCPUs (AMD EPYC)."]}